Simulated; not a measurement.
{"material": "amorphous SiO₂/largely crystalline HfO₂ with an oxide layer of 75% Y and 25% Gd", "family": "dipole layers between amorphous silica and largely crystalline hafnia", "design": {"dopant": "Y", "codopant": "Gd", "share": 25}, "added_cations_1e14_per_cm2": {"Gd": 1.81, "Y": 5.44}, "method": "Learned potentials made this structure. NEP89 quenched the two films, and PET-MAD relaxed them, and then, with every mass set to 25 u, melted the middle of the stack at 5000 K, held it at 3200 K for 4.5 ps, cooled it to 1400 K in 9 ps and then to 100 K, and relaxed it. r²SCAN in VASP at 420 eV (PAW, Γ point, dipole correction) then relaxed it for up to 12 steps, towards 0.12 eV/Å. Atoms tagged 0 stayed where the potentials put them, and those tagged 2 moved as one body. A threshold shift is the vacuum step of a blank, which is the same stack with a layer of HfO₂, less this stack's. The learned potential is poor for open 4f shells, so it melted Y in place of Gd, and only the DFT relaxation tells the two apart. There Gd is trivalent, with its 4f electrons held in the core, so their levels are left out of the gap. Our DFT code has no PAW file of Eu, Gd or Yb with 4f in the core, so VASP calculated these cells. The undoped ones are our DFT code's.", "check_against_measurements": "This method missed its check: for six elements, differences between mean shifts were 0.32 V off, where 0.25 was allowed and predicting no change gives 0.44. That supports a large change's direction, and not its size. The other quantities are unchecked. Measured with Gd alone, in other stacks: about −0.35 V from a cap of unknown dose, though +0.11 V without the gate's silicon overlayer (Caraveo-Frescas et al., Applied Physics Letters, 2012). Measured with Y alone, in other stacks: −0.14 V for 0.1 nm of its oxide, and −0.22 V for 0.7 nm (Zheng et al., IEEE Transactions on Electron Devices, 2022).", "limits": "There is no silicon channel, gate metal or fixed charge, and the layer was put at the interface by hand. The potentials have no explicit long-range electrostatics. PET-MAD's energies favour large dipoles more than r²SCAN's do, so it probably exaggerates differences between layers. The slab's free faces can set its gap. The melt's height is fixed by an assumed volume for each oxide, which the added thickness mostly repeats.", "note": "This is one small glass. Its step scatters from glass to glass by 0.6 to 1.2 V, depending on the layer, so only the mean of many is a prediction. A state's shares are of its weight inside VASP's PAW spheres, and another division would give other shares.", "zero_of_the_shifts": "The blank only adds HfO₂ to HfO₂, which should shift nothing, yet its vacuum step lies 0.26 ± 0.05 V from that of the stack with no layer, for an unknown cause. So the zero of these shifts is unsure by about that much, and those from the blank were mostly more negative than the measured ones.", "threshold_shift_of_all_cells_V": {"mean": -0.417, "standard_error": 0.066, "cells": 128, "mean_from_the_stack_with_no_layer": -0.152}, "r2SCAN": {"vacuum_step_hafnia_less_silica_eV": 0.754, "slab_gap_eV": 3.729, "highest_filled_state_shares": {"Si": 0.0, "O": 0.94, "Hf": 0.05, "Y": 0.0, "Gd": 0.01}, "lowest_empty_state_shares": {"Si": 0.31, "O": 0.56, "Hf": 0.05, "Y": 0.06, "Gd": 0.03}, "threshold_shift_V": -2.294, "largest_force_left_eV_per_angstrom": 0.332, "dopants": {"Gd": {"effective_coordination_number": 4.01, "oxygen_bond_angstrom": 2.231, "share_of_its_oxygens_on_Si": 0.38, "share_of_its_oxygens_on_Hf": 0.75}, "Y": {"effective_coordination_number": 5.18, "oxygen_bond_angstrom": 2.267, "share_of_its_oxygens_on_Si": 0.52, "share_of_its_oxygens_on_Hf": 0.48}}, "Si_O_Si_bridges": 41, "oxygens_on_one_Si": 13, "O_O_bonds": 0}, "structure_from_the_learned_potentials": {"cell_angstrom": [10.5, 10.5, 30.0], "elements": "Si O Si O O O O Si Si Si O Si Si O O O O O Si O O O Si Si O O Si O O Si Si O Si O O O O O Si O O Si O O O O O Si Si O O O O Si Si O O O O O O Si Si O O O O Si O Si O O O Hf Hf O Hf Hf O Hf Hf O O O O O O O O O Hf Hf Hf O O O O O O O Hf Hf Hf Hf O O O O Hf O O O Hf O O Hf O O O O O Hf O O O O O Hf O O O O Hf O Hf Hf Hf Hf O O O O O Hf O O O O O O Y Y O O O Y Gd Gd O O O Y Y Y", "tags": "11111001000011011001110101010110000100111000010100101100000111001011101122211121121121111122211112121112121211111212221211212212111211111211122111111111111111111111", "positions_angstrom": [[6.117, 6.243, 9.701], [0.718, 0.279, 12.52], [1.23, 3.656, 10.875], [2.816, 9.103, 13.3], [7.361, 0.179, 10.287], [4.228, 0.771, 6.246], [3.615, 0.023, 8.601], [10.253, 6.154, 10.35], [8.544, 1.323, 6.362], [1.654, 8.799, 6.867], [7.317, 7.693, 6.344], [6.32, 3.353, 6.399], [9.604, 8.173, 12.293], [7.132, 3.497, 10.282], [10.498, 6.438, 8.788], [0.397, 8.316, 13.329], [8.523, 7.071, 12.528], [3.289, 8.769, 6.697], [4.272, 9.977, 7.216], [6.58, 5.934, 11.203], [3.999, 1.041, 12.466], [10.419, 7.641, 10.96], [1.027, 1.058, 6.078], [5.801, 3.221, 9.413], [3.034, 5.487, 8.263], [4.707, 2.455, 10.29], [7.544, 6.204, 6.986], [0.721, 5.165, 11.25], [8.376, 9.32, 8.227], [4.011, 2.468, 11.81], [7.728, 4.674, 11.28], [3.107, 3.1, 7.373], [0.102, 6.146, 7.208], [7.594, 2.522, 5.814], [7.888, 10.376, 5.947], [0.111, 2.534, 11.263], [9.104, 5.886, 6.679], [1.35, 9.315, 8.408], [1.324, 9.715, 13.608], [9.893, 0.269, 10.043], [8.49, 6.289, 14.862], [2.081, 4.222, 7.908], [1.308, 1.248, 7.683], [0.946, 4.78, 6.9], [2.177, 1.953, 5.3], [2.578, 3.257, 11.647], [8.712, 1.345, 8.007], [7.321, 10.169, 11.888], [7.343, 9.203, 6.947], [6.665, 4.953, 6.406], [4.757, 3.472, 12.882], [1.139, 9.95, 5.82], [6.206, 9.032, 12.285], [3.777, 5.971, 9.562], [8.544, 0.18, 9.131], [5.803, 9.532, 7.338], [6.145, 2.661, 7.877], [0.892, 7.412, 6.558], [7.179, 6.339, 8.565], [8.907, 5.288, 10.392], [1.418, 3.682, 9.268], [0.437, 0.939, 11.086], [2.012, 0.276, 8.795], [4.918, 3.121, 5.562], [3.106, 6.057, 10.946], [10.025, 1.533, 5.718], [1.848, 0.819, 10.278], [8.858, 7.334, 16.078], [5.171, 4.84, 9.371], [3.613, 2.255, 6.072], [4.857, 7.208, 9.434], [7.082, 0.855, 12.976], [2.02, 9.688, 22.852], [9.026, 8.016, 23.982], [0.287, 5.58, 22.374], [9.114, 7.078, 18.794], [9.022, 2.686, 21.732], [8.926, 2.869, 17.701], [9.035, 4.59, 22.879], [3.78, 4.415, 14.465], [5.412, 7.784, 20.244], [7.276, 6.771, 24.11], [5.521, 1.656, 19.672], [7.288, 1.067, 21.538], [5.524, 1.624, 23.556], [1.993, 1.864, 19.825], [1.906, 10.05, 18.684], [9.172, 4.578, 18.855], [3.762, 8.706, 16.361], [2.68, 3.375, 15.757], [3.767, 0.289, 23.389], [7.268, 0.288, 23.4], [5.523, 8.025, 23.975], [3.846, 9.112, 20.163], [3.805, 3.656, 21.332], [5.426, 3.941, 15.447], [1.79, 5.365, 14.079], [3.778, 9.211, 24.692], [5.856, 9.789, 18.274], [9.026, 1.62, 23.572], [0.255, 0.521, 19.576], [1.846, 2.832, 17.499], [3.628, 0.627, 19.492], [3.787, 5.583, 22.372], [3.745, 6.499, 20.525], [2.025, 1.624, 23.554], [7.078, 6.224, 20.438], [2.015, 7.117, 22.175], [7.461, 5.761, 18.533], [3.768, 1.11, 21.54], [8.945, 1.949, 19.716], [7.564, 1.217, 17.602], [2.038, 2.723, 21.769], [5.537, 4.597, 22.869], [7.148, 8.962, 20.467], [0.266, 0.286, 23.399], [5.517, 7.116, 22.169], [3.776, 6.769, 24.113], [9.083, 9.921, 19.144], [0.272, 9.206, 24.7], [7.454, 7.1, 16.932], [7.276, 0.38, 19.517], [7.266, 9.209, 24.7], [1.699, 7.296, 18.351], [2.036, 4.594, 22.87], [0.277, 6.765, 24.119], [7.26, 3.64, 21.342], [7.291, 5.581, 22.372], [0.278, 3.654, 21.37], [3.574, 1.681, 17.74], [1.897, 4.424, 18.574], [5.525, 9.689, 22.84], [5.576, 8.356, 16.972], [0.44, 9.045, 20.599], [0.36, 5.688, 18.413], [9.103, 8.202, 20.358], [5.533, 2.649, 21.727], [2.022, 8.02, 23.98], [8.478, 2.512, 15.507], [0.484, 6.286, 20.438], [0.199, 1.12, 21.559], [9.029, 7.113, 22.174], [9.02, 9.684, 22.854], [2.098, 7.856, 20.212], [5.533, 6.914, 18.431], [7.927, 4.252, 12.781], [8.837, 9.596, 12.188], [4.43, 6.284, 13.816], [7.029, 3.931, 17.795], [10.334, 6.639, 16.484], [5.562, 2.382, 17.148], [7.968, 0.266, 15.635], [6.315, 8.757, 15.072], [9.094, 8.91, 15.88], [5.861, 1.095, 15.336], [2.528, 6.931, 12.836], [10.279, 4.933, 14.906], [1.7, 8.921, 16.837], [1.209, 10.19, 15.107], [0.173, 1.604, 17.77], [0.033, 3.984, 16.779], [6.655, 7.081, 13.578], [4.861, 10.163, 13.88], [6.781, 2.839, 14.049]]}, "structure_after_r2SCAN": {"cell_angstrom": [10.5, 10.5, 30.0], "elements": "Si O Si O O O O Si Si Si O Si Si O O O O O Si O O O Si Si O O Si O O Si Si O Si O O O O O Si O O Si O O O O O Si Si O O O O Si Si O O O O O O Si Si O O O O Si O Si O O O Hf Hf O Hf Hf O Hf Hf O O O O O O O O O Hf Hf Hf O O O O O O O Hf Hf Hf Hf O O O O Hf O O O Hf O O Hf O O O O O Hf O O O O O Hf O O O O Hf O Hf Hf Hf Hf O O O O O Hf O O O O O O Y Y O O O Y Gd Gd O O O Y Y Y", "tags": "11111001000011011001110101010110000100111000010100101100000111001011101122211121121121111122211112121112121211111212221211212212111211111211122111111111111111111111", "positions_angstrom": [[6.13, 6.202, 9.715], [0.653, 0.279, 12.493], [1.18, 3.66, 10.853], [2.724, 9.083, 13.187], [7.321, 0.169, 10.229], [4.228, 0.771, 6.246], [3.615, 0.023, 8.601], [10.204, 6.146, 10.342], [8.544, 1.323, 6.362], [1.654, 8.799, 6.867], [7.317, 7.693, 6.344], [6.32, 3.353, 6.399], [9.54, 8.145, 12.27], [7.107, 3.422, 10.277], [10.498, 6.438, 8.788], [0.304, 8.316, 13.321], [8.485, 7.004, 12.461], [3.289, 8.769, 6.697], [4.272, 9.977, 7.216], [6.581, 5.826, 11.207], [3.867, 0.972, 12.319], [10.361, 7.641, 10.929], [1.027, 1.058, 6.078], [5.772, 3.192, 9.409], [3.034, 5.487, 8.263], [4.626, 2.448, 10.225], [7.544, 6.204, 6.986], [0.675, 5.163, 11.244], [8.376, 9.32, 8.227], [3.93, 2.425, 11.744], [7.745, 4.577, 11.28], [3.107, 3.1, 7.373], [0.102, 6.146, 7.208], [7.594, 2.522, 5.814], [7.888, 10.376, 5.947], [0.054, 2.536, 11.217], [9.104, 5.886, 6.679], [1.35, 9.315, 8.408], [1.254, 9.701, 13.568], [9.881, 0.251, 10.031], [8.34, 6.137, 14.736], [2.081, 4.222, 7.908], [1.308, 1.248, 7.683], [0.946, 4.78, 6.9], [2.177, 1.953, 5.3], [2.506, 3.24, 11.638], [8.712, 1.345, 8.007], [7.23, 10.093, 11.808], [7.343, 9.203, 6.947], [6.665, 4.953, 6.406], [4.701, 3.395, 12.813], [1.139, 9.95, 5.82], [6.146, 8.91, 12.132], [3.77, 5.943, 9.58], [8.544, 0.18, 9.131], [5.803, 9.532, 7.338], [6.145, 2.661, 7.877], [0.892, 7.412, 6.558], [7.179, 6.339, 8.565], [8.887, 5.217, 10.346], [1.401, 3.679, 9.252], [0.408, 0.942, 11.069], [2.012, 0.276, 8.795], [4.918, 3.121, 5.562], [3.081, 5.996, 10.952], [10.025, 1.533, 5.718], [1.819, 0.83, 10.264], [8.656, 7.125, 16.017], [5.175, 4.813, 9.353], [3.613, 2.255, 6.072], [4.864, 7.171, 9.472], [6.89, 0.754, 12.878], [1.659, 9.397, 22.657], [8.665, 7.725, 23.787], [-0.074, 5.289, 22.179], [8.802, 6.865, 18.597], [8.665, 2.411, 21.568], [8.629, 2.628, 17.57], [8.675, 4.299, 22.684], [3.652, 4.286, 14.402], [5.054, 7.463, 20.065], [6.916, 6.48, 23.915], [5.146, 1.367, 19.491], [6.926, 0.802, 21.357], [5.163, 1.333, 23.361], [1.624, 1.568, 19.677], [1.551, 9.76, 18.539], [8.891, 4.369, 18.616], [3.423, 8.299, 16.208], [2.491, 3.204, 15.592], [3.406, -0.002, 23.194], [6.907, -0.003, 23.206], [5.163, 7.734, 23.78], [3.534, 8.84, 19.956], [3.444, 3.37, 21.158], [5.251, 3.807, 15.386], [1.722, 5.336, 14.041], [3.418, 8.92, 24.497], [5.591, 9.534, 17.974], [8.666, 1.329, 23.377], [-0.104, 0.264, 19.415], [1.521, 2.559, 17.263], [3.244, 0.364, 19.334], [3.426, 5.292, 22.177], [3.394, 6.229, 20.341], [1.665, 1.333, 23.359], [6.763, 5.964, 20.247], [1.654, 6.826, 21.98], [7.166, 5.528, 18.352], [3.411, 0.831, 21.363], [8.622, 1.712, 19.555], [7.206, 1.028, 17.521], [1.675, 2.444, 21.603], [5.176, 4.306, 22.674], [6.751, 8.699, 20.258], [-0.095, -0.005, 23.204], [5.156, 6.825, 21.975], [3.415, 6.478, 23.918], [8.707, 9.687, 19.01], [-0.089, 8.915, 24.506], [7.172, 6.864, 16.726], [6.908, 0.122, 19.368], [6.905, 8.918, 24.506], [1.445, 7.002, 18.242], [1.675, 4.303, 22.676], [-0.084, 6.474, 23.924], [6.898, 3.362, 21.166], [6.931, 5.29, 22.177], [-0.082, 3.373, 21.198], [3.215, 1.405, 17.583], [1.591, 4.098, 18.4], [5.165, 9.398, 22.645], [5.26, 8.063, 16.775], [0.063, 8.765, 20.415], [0.122, 5.417, 18.292], [8.718, 7.954, 20.186], [5.173, 2.375, 21.562], [1.662, 7.729, 23.786], [8.214, 2.206, 15.464], [0.158, 5.988, 20.257], [-0.172, 0.841, 21.386], [8.668, 6.822, 21.979], [8.659, 9.393, 22.66], [1.762, 7.624, 20.074], [5.252, 6.64, 18.237], [7.979, 4.09, 12.759], [8.75, 9.553, 12.136], [4.397, 6.164, 13.77], [6.723, 3.69, 17.695], [10.143, 6.432, 16.381], [5.221, 2.177, 17.066], [7.622, -0.004, 15.662], [6.121, 8.67, 14.956], [8.94, 8.7, 15.838], [5.595, 0.986, 15.192], [2.535, 6.891, 12.862], [10.156, 4.765, 14.741], [1.313, 8.604, 16.676], [1.169, 10.186, 15.061], [-0.157, 1.349, 17.616], [-0.223, 3.711, 16.569], [6.568, 6.993, 13.51], [4.759, 10.1, 13.693], [6.666, 2.707, 14.034]]}, "run_times": ["melt and quench of 2 cells with the learned potential PET-MAD, 64 runs (164 atoms): 2,762 to 4,802 s each on 4 vCPUs (AMD EPYC, Intel Xeon).", "r²SCAN relaxation in VASP, 128 runs (164 atoms): 996 to 7,577 s each on 16 vCPUs (AMD EPYC, Intel Xeon).", "HSE06 single point in VASP, 4 runs (164 atoms): 1,537 to 2,194 s each on 16 vCPUs (AMD EPYC, Intel Xeon)."]}